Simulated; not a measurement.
{"formula": "C12H6N2O4Pb", "space_group": "Pmn2_1", "property": "refractive index and optical absorption", "method": {"name": "r²SCAN+rVV10 by independent particles, moved to HSE06's gap, without excitons, local fields, phonons or spin–orbit coupling", "program": "dft", "known_error": "In our tests on 54 crystals with direct gaps over 1.2 eV, it missed the refractive index measured below the gap by 3% on average, while Abbe numbers were about a quarter too high, and absorption near the edge was often only half the measured."}, "notes": ["Local fields, which are strong in a molecule or a molecular ion, would lower the index most along its bonds, and can halve the birefringence, though they hardly changed a carbonate's. If p, d or f levels of Pb form a band edge, spin–orbit coupling mixes them, which can brighten a weak or forbidden transition, though not one that parity forbids, and can shrink the spread between polarisations.", "The onsets share the error of HSE06's gap. In our tests on 150 semiconductors to which it gave 1 to 4 eV, HSE06 missed the measured gap by 0.3 eV on average, and was up to about 1 eV too narrow in ionic ones.", "The remaining notes are on the crystal's structure and ground state.", "The gap in r²SCAN+rVV10 is typically 20 to 30% too narrow, by our tests."], "caution": "The crystal's structure or ground state is in some doubt; see the notes after the results.", "values": {"refractive_index_at_long_wavelengths": 1.97, "electronic_permittivity": 3.87, "refractive_index_at_589_nm": 2.06, "refractive_index_at_589_nm_by_polarisation": {"along a": 2.38, "along b": 1.76, "along c": 1.98}, "birefringence_at_long_wavelengths": 0.498, "birefringence_at_589_nm": 0.617, "abbe_number": 14, "onset_of_direct_absorption_at_1_per_μm_eV": 3.42, "onset_above_band_gap_eV": 0.25, "onset_of_direct_absorption_at_10_per_μm_eV": 3.77, "direct_absorption_at_589_nm_per_μm": 0, "efficiency_of_an_ideal_solar_cell_0.5_μm_thick_by_direct_absorption_percent": 1.7}, "structure": {"cell": {"a": 14.695, "b": 3.862, "c": 9.051}, "sites": [["Pb", "2a", 0, 0.3403, -0.0239], ["C", "4b", 0.0501, 0.1659, 0.3469], ["C", "4b", 0.0999, 1.03, 0.4644], ["C", "4b", 0.164, 0.6849, 0.8513], ["C", "4b", 0.181, 0.3622, 0.2344], ["C", "4b", 0.1933, 0.0681, 0.4646], ["C", "4b", 0.2358, 0.2419, 0.3492], ["O", "4b", 0.1196, 0.805, 0.9626], ["O", "4b", 0.1298, 0.501, 0.7532], ["N", "4b", 0.0912, 0.3227, 0.2318], ["H", "4b", 0.0676, 0.9009, 0.5565], ["H", "4b", 0.2108, 0.5017, 0.1426], ["H", "4b", 0.2332, -0.0284, 0.5559]], "relaxed_in": "r²SCAN+rVV10", "starting_structure": "a measured one from the Crystallography Open Database"}, "ground_state": {"method": "r²SCAN+rVV10", "program": "dft", "energy_above_hull_meV_per_atom": 209, "magnetic_order": "none"}, "notes_on_the_results": {"notes": ["Every transition is moved up by 0.92 eV, which makes the least direct gap 3.17 eV, as in HSE06. That is also its band gap.", "The transition across r²SCAN+rVV10's least direct gap, at Γ, is weak: its Kane energy 2|p|²/m is 0.03 eV, as a mean over polarisations (0.00 along a, 0.08 along b and 0.00 along c). The first transition at that point whose mean Kane energy is 1 eV or more lies 0.52 eV higher.", "Some polarisation reaches 1 per μm at 3.41 eV, and at 3.98 eV all of them do, a spread of 0.56 eV. By axis, it is first reached at 3.43 eV along a, 3.98 eV along b and 3.41 eV along c.", "Up to 10 eV, the mean ε₂, smoothed by 0.1 eV, has peaks of 5.1 at 4.1 eV, 4.4 at 5.6 eV and 5.1 at 6.5 eV.", "Sunlight (AM1.5G) offers 1.1 mA/cm² above the band gap of 3.17 eV, of which a film 500 nm thick on a mirror, with no reflection at its front, absorbs 0.6. With only the radiative loss of a perfect absorber with that gap, a film's efficiency would be 1.7%.", "The remaining notes are on the crystal's structure and ground state.", "The crystal's relaxation moved far from the starting structure.", "Its volume ends 12% smaller and its cell's c ends 11% shorter than in the measured structure from which it began, which is beyond the usual error."]}, "run_times": {"this_property": ["HSE06 single point with band energies (50 atoms, 24 k-points, bands at 4 k-points): 42 s on 32 vCPUs (AMD EPYC).", "r²SCAN+rVV10 single point with independent-particle optics, 2 runs (50 atoms, 36 k-points): 37 s (1 k-point for the optics, 66 empty bands) and 6.9 min (123 empty bands, k·p interpolation between the k-points) on 16 vCPUs (AMD EPYC).", "Together these used 2.4 vCPU-hours."]}}